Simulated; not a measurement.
{"formula": "Ti2VRu", "space_group": "P4/mmm", "property": "Bader charges", "method": {"name": "r²SCAN, with Bader's analysis of the density", "program": "our DFT code", "known_error": "In our tests on over 100 crystals, our DFT code's and VASP's mean charges of an element differed by 0.01 e in the median, and by about 0.3 e at most, in perchlorates, where our DFT code's match a calculation with all the electrons."}, "notes": ["A Bader charge is not an oxidation state: in a salt it's usually smaller, and in an alloy it also counts how the atoms share the space.", "Our own script averages the atoms' charges, and gives any maximum of the density on a bond between two like atoms of a non-metal or metalloid to those atoms.", "Electrons between the atoms, as in an electride, count as an atom's unless the density has a maximum there.", "The remaining notes are on the crystal's structure and ground state.", "r²SCAN can give a metal moments that are too large, or that the real one lacks, and can choose the wrong order."], "structure": {"cell": {"a": 3.108, "c": 6.288}, "sites": [["Ti", "2g", 0, 0, 0.2598], ["V", "1c", 0.5, 0.5, 0], ["Ru", "1d", 0.5, 0.5, 0.5]], "relaxed_in": "r²SCAN", "starting_structure": "a calculated one from the Alexandria database"}, "values": {"mean_charges_e": {"Ti": 1.15, "V": -0.49, "Ru": -1.8}, "mean_basin_volumes_Å3": {"Ti": 10.8, "V": 17.4, "Ru": 21.8}}, "ground_state": {"method": "r²SCAN", "program": "our DFT code", "energy_above_hull_meV_per_atom": 0, "magnetic_order": "antiferromagnetic"}, "run_times": {"this_property": ["Our DFT code, r²SCAN single point with Bader charges (8 atoms, 800 k-points, spin-polarised): 33 s on 4 vCPUs (AMD EPYC)."]}}